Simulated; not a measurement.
{"formula": "Hf2CoRhBi2", "space_group": "Pm", "property": "effective masses", "method": {"name": "r²SCAN without spin–orbit coupling or phonons, as the bare bands' conductivity masses, averaged over each edge's carriers at 300 K", "program": "The DFT code and BoltzTraP2 26.3.1", "known_error": "We have no test on the edges of a gap that may lie between d levels, whose masses depend strongly on the functional."}, "notes": ["A carrier's mass is the harmonic mean over directions.", "The distance to the next band is the least at one k-point, among the states within 0.1 eV of the edge.", "Spin–orbit coupling on its heavy atoms can change the masses markedly.", "Coordinates of k are in the reciprocal axes of the conventional cell.", "The remaining notes are on the crystal's structure and ground state.", "r²SCAN puts the magnetic metals Cr, Fe and Co too low in energy beside many of their compounds, so one that has been made can seem unstable, most of all where that element is among its competing phases."], "caution": "The crystal's structure or ground state is in some doubt; see the notes after the results.", "structure": {"cell": {"a": 7.685, "b": 4.428, "c": 14.708, "beta": 99.89}, "sites": [["Hf", "1a", 0, 0, 0], ["Hf", "1a", 0.2451, 0, 0.7515], ["Hf", "1a", 0.4939, 0, 0.502], ["Hf", "1a", 0.7467, 0, 0.2444], ["Hf", "1b", 0.0018, 0.5, 0.5026], ["Hf", "1b", 0.2457, 0.5, 0.2448], ["Hf", "1b", 0.4994, 0.5, 0.0019], ["Hf", "1b", 0.7544, 0.5, 0.7537], ["Co", "1a", 0.1856, 0, 0.5647], ["Co", "1a", 0.6864, 0, 0.0623], ["Co", "1a", 0.9392, 0, 0.815], ["Co", "1b", 0.186, 0.5, 0.0614], ["Rh", "1a", 0.4325, 0, 0.3091], ["Rh", "1b", 0.4361, 0.5, 0.8144], ["Rh", "1b", 0.686, 0.5, 0.5655], ["Rh", "1b", 0.9357, 0.5, 0.3093], ["Bi", "1a", 0.1235, 0, 0.3798], ["Bi", "1a", 0.3711, 0, 0.1188], ["Bi", "1a", 0.6333, 0, 0.8787], ["Bi", "1a", 0.882, 0, 0.6299], ["Bi", "1b", 0.1183, 0.5, 0.8779], ["Bi", "1b", 0.3651, 0.5, 0.6247], ["Bi", "1b", 0.6234, 0.5, 0.3753], ["Bi", "1b", 0.8723, 0.5, 0.1187]], "relaxed_in": "r²SCAN", "starting_structure": "a calculated one from the Open Quantum Materials Database"}, "values": {"electron_mass_mₑ": 1.5, "electron_masses_by_direction_mₑ": {"at 5° from the normal to the bc plane": 1.0, "along b": 1.6, "at 5° from c": 2.3}, "electron_density_of_states_mass_mₑ": 1.5, "effective_density_of_conduction_states_at_300_K_per_cm3": 4.7e+19, "conduction_bottom_at": "zone-boundary point k = (0.5, 0.5, −0.5)", "distance_to_the_next_conduction_band_eV": 0.02, "hole_mass_mₑ": 0.61, "hole_masses_by_direction_mₑ": {"along b": 0.38, "at 4° from a": 0.52, "at 4° from the normal to the ab plane": 2.4}, "hole_density_of_states_mass_mₑ": 0.96, "effective_density_of_valence_states_at_300_K_per_cm3": 2.4e+19, "valence_top_at": "Γ", "distance_to_the_next_valence_band_eV": 0.0}, "ground_state": {"method": "r²SCAN", "program": "dft", "energy_above_hull_meV_per_atom": 10, "magnetic_order": "none"}, "notes_on_the_results": {"notes": ["The remaining notes are on the crystal's structure and ground state.", "The ground state's band edges weren't searched for again with spin–orbit coupling, so its gap with that may be too wide.", "Spin–orbit coupling narrows the gap in r²SCAN little, if at all. In our tests on such compounds of Pb, Bi or Po, that gap was typically 20 to 30% narrower than HSE06's, which may itself be too wide."]}, "run_times": {"this_property": ["r²SCAN single point with band energies, 6 runs (24 atoms, 60 k-points): from 73 s (bands at 39 k-points) to 6.7 min (bands at 320 k-points) on 16 vCPUs, summing to 22 min.", "BoltzTraP2, band interpolation and Boltzmann transport (24 atoms, 11 bands, 762 irreducible k-points): 19 s on 4 vCPUs (Intel Xeon).", "Together these used 5.8 vCPU-hours."]}}